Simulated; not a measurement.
{"material": "amorphous Fe₅₇B₂₀Nb₁₃Co₁₀", "nominal_atomic_percent": {"B": 20.0, "Co": 10.0, "Fe": 57.0, "Nb": 13.0}, "how_its_cells_were_made": "The learned potential PET-OMat-S 1.0 cooled 4 melts of about 100 atoms (starting temperature 3100 K) at 85 to 86 K/ps, with its pressure corrected to DFT's, to 45% of their starting temperature, and then to 300 K in a few ps. VASP, in r²SCAN at one k-point, with collinear spin from a ferromagnetic start, then relaxed each glass's atoms and volume at 0 K. So fast a quench leaves more disorder than a real glass has, and the composition may really crystallise or unmix.", "cell": "Number 1 of 4. One cell's values scatter about the glass's.", "atoms_in_the_cell": {"B": 19, "Co": 10, "Fe": 56, "Nb": 13}, "structure": {"method": "A learned potential's quench, relaxed in r²SCAN by VASP.", "cubic_cell_side_angstrom": 10.344, "positions_angstrom": {"B": [[9.41, 3.08, 4.02], [3.68, 10.2, 4.99], [9.6, 7.57, 7.76], [6.05, 7.59, 3.31], [8.73, 9.41, 5.22], [0.07, 4.12, 10.29], [4.27, 8.05, 9.15], [7.91, 2.66, 9.22], [1.93, 6.74, 5.69], [1.49, 9.3, 0.48], [4.44, 3.94, 9.64], [4.47, 7.93, 2.59], [7.34, 1.23, 8.33], [6.65, 6.23, 10.27], [6.54, 10.05, 8.31], [1.7, 0.83, 8.45], [1.55, 7.64, 4.21], [9.06, 5.73, 2.33], [1.97, 3.8, 5.03]], "Co": [[9.51, 3.84, 8.42], [3.34, 4.93, 0.91], [2.3, 8.78, 5.87], [5.45, 2.66, 3.13], [4.77, 5.88, 9.24], [1.04, 2.61, 3.88], [6.98, 6.35, 1.98], [3.54, 2.37, 5.22], [9.68, 3.83, 2.23], [5.37, 0.66, 1.38]], "Fe": [[8.58, 5.68, 6.75], [5.5, 1.02, 5.15], [5.8, 4.49, 0.88], [7.27, 2.44, 1.46], [8.97, 5.15, 4.51], [3.57, 9.2, 1.15], [0.21, 0.25, 9.81], [6.77, 4.52, 8.94], [1.68, 0.63, 4.84], [3.49, 6.88, 7.48], [8.5, 9.38, 8.73], [1.3, 0.28, 2.18], [2.8, 6.68, 2.43], [4.94, 5.54, 2.92], [9.53, 1.46, 2.63], [5.35, 1.35, 7.51], [6.31, 8.24, 9.3], [5.37, 4.12, 5.03], [0.13, 8.27, 9.59], [0.55, 5.73, 1.09], [7.51, 0.24, 6.45], [6.81, 6.1, 4.66], [0.13, 9.43, 4.03], [2.73, 9.08, 3.42], [7.95, 8.07, 6.69], [5.9, 2.32, 9.59], [3.3, 3.91, 3.34], [2.58, 0.81, 0.22], [1.27, 7.3, 7.63], [6.38, 8.83, 1.49], [8.01, 6.66, 8.78], [4.79, 10.2, 9.56], [7.5, 2.37, 4.46], [3.06, 4.98, 6.07], [4.23, 2.63, 1.0], [5.04, 9.67, 3.48], [3.12, 0.6, 6.93], [0.67, 5.21, 6.57], [9.56, 1.16, 5.17], [10.21, 7.46, 5.6], [0.84, 8.01, 2.03], [2.49, 9.28, 8.69], [9.38, 2.27, 0.3], [10.21, 5.93, 9.09], [9.53, 3.38, 6.03], [3.42, 1.23, 3.0], [1.01, 2.45, 9.42], [9.36, 1.51, 7.96], [6.58, 8.69, 5.01], [8.35, 4.7, 0.38], [7.6, 0.47, 0.08], [4.64, 3.85, 7.54], [7.28, 4.29, 2.99], [9.43, 9.7, 1.42], [3.42, 2.19, 8.87], [4.86, 7.04, 0.81]], "Nb": [[5.92, 6.2, 6.94], [2.16, 4.65, 8.85], [0.17, 9.77, 7.0], [8.67, 7.44, 0.68], [8.61, 7.69, 3.59], [7.19, 3.13, 6.85], [1.37, 2.51, 6.85], [2.37, 7.1, 10.16], [4.14, 7.18, 4.77], [0.93, 5.45, 3.73], [7.5, 0.18, 3.32], [4.93, 9.09, 6.92], [1.64, 3.04, 1.43]]}}, "density": {"method": "The volume that VASP's r²SCAN gave after the learned potential's quench.", "known_error": "Against 31 measured amorphous metals it was 3% high on average, and its root-mean-square error in a change was 9%.", "g_per_cm3": 7.7}}